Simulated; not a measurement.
{"formula": "C9H14O4S", "space_group": "P-1", "property": "effective masses", "method": {"name": "r²SCAN+rVV10 without spin–orbit coupling or phonons, as the bare bands' conductivity masses, averaged over each edge's carriers at 300 K", "program": "The DFT code and BoltzTraP2 26.3.1"}, "notes": ["A carrier's mass is the harmonic mean over directions.", "The distance to the next band is the least at one k-point, among the states within 0.1 eV of the edge.", "A density-of-states mass gives the effective density of states at 300 K, and can lie under the conductivity mass where a band isn't parabolic.", "Values are capped at 50 mₑ. A heavier mass is only rough, and the interpolation's noise can make it far too light.", "Coordinates of k are in the reciprocal axes of the conventional cell.", "The remaining notes are on the crystal's structure and ground state.", "In a crystal of molecules, the gap in r²SCAN+rVV10 was typically 35 to 45% narrower than by G₀W₀ in our tests."], "values": {"electron_mass_mₑ": 12, "electron_masses_by_direction_mₑ": {"at 3° from the normal to the ac plane": 5.3, "at 3° from a": 20, "normal to the ab plane": "over 50"}, "electron_density_of_states_mass_mₑ": 8.8, "effective_density_of_conduction_states_at_300_K_per_cm3": 6.6e+20, "conduction_bottom_at": "zone-boundary point k = (0, 0.5, 0)", "distance_to_the_next_conduction_band_eV": 0.02, "hole_mass_mₑ": "over 50", "hole_masses_by_direction_mₑ": {"at 7° from b": "over 50", "at 25° from the normal to the bc plane": "over 50", "at 14° from the normal to the ab plane": "over 50"}, "hole_density_of_states_mass_mₑ": 20, "effective_density_of_valence_states_at_300_K_per_cm3": 2.2e+21, "valence_top_at": "zone-boundary point k = (0.5, 0, 0.5)", "distance_to_the_next_valence_band_eV": 0.11}, "structure": {"cell": {"a": 5.714, "b": 7.597, "c": 11.883, "alpha": 84.86, "beta": 78.42, "gamma": 71.21}, "sites": [["C", "2i", 0.0352, 0.2644, 0.1147], ["C", "2i", 0.0826, 0.1506, 0.7926], ["C", "2i", 0.2285, 0.7414, 0.8303], ["C", "2i", 0.2531, 0.7164, 0.4505], ["C", "2i", 0.2544, 0.8312, 0.708], ["C", "2i", 0.2873, 0.0184, 0.7154], ["C", "2i", 0.3068, 0.8657, 0.9016], ["C", "2i", 0.3211, 0.0379, 0.8369], ["C", "2i", 0.4154, 0.5448, 0.8314], ["H", "2i", 0.0326, 0.3173, 0.0262], ["H", "2i", 0.0898, 0.8804, 0.1722], ["H", "2i", 0.0893, 0.3584, 0.161], ["H", "2i", 0.0622, 0.2969, 0.7772], ["H", "2i", 0.1779, 0.1285, 0.1121], ["H", "2i", 0.202, 0.8545, 0.4101], ["H", "2i", 0.2458, 0.6133, 0.3942], ["H", "2i", 0.3642, 0.4548, 0.7805], ["H", "2i", 0.3936, 0.0701, 0.6418], ["H", "2i", 0.4382, 0.6792, 0.474], ["H", "2i", 0.4162, 0.7429, 0.6516], ["H", "2i", 0.4143, 0.4876, 0.9188], ["H", "2i", 0.3928, 0.4557, 0.2053], ["H", "2i", 0.4402, 0.1104, 0.8586], ["O", "2i", 0.0327, 0.8639, 0.6539], ["O", "2i", 0.0919, 0.5319, 0.6282], ["O", "2i", 0.2224, 0.2124, 0.4565], ["O", "2i", 0.359, 0.82, 0.9963], ["S", "2i", 0.0228, 0.713, 0.573]], "relaxed_in": "r²SCAN+rVV10", "starting_structure": "a measured one from the Crystallography Open Database"}, "ground_state": {"method": "r²SCAN+rVV10", "program": "dft", "energy_above_hull_meV_per_atom": 199, "magnetic_order": "none"}, "notes_on_the_results": {"notes": ["Electrons, whose edge lies at the zone-boundary point k = (0, 0.5, 0): 5.33 mₑ at 3° from the normal to the ac plane, 20.2 at 3° from a and 180 normal to the ab plane, with a harmonic mean of 12.4. Their density-of-states mass, with all bands and valleys, is 8.80 mₑ. At the edge's own wavevector, the next band lies 0.10 eV higher. Among the states within 0.1 eV of the edge, that vertical distance falls to about 0.02 eV.", "Holes, whose edge lies at the zone-boundary point k = (0.5, 0, 0.5): 86 mₑ at 7° from b, 210 at 25° from the normal to the bc plane and 490 at 14° from the normal to the ab plane, with a harmonic mean of 160. Their density-of-states mass, with all bands and valleys, is 19.8 mₑ. At the edge's own wavevector, the next band lies 0.27 eV lower. Among the states within 0.1 eV of the edge, that vertical distance falls to about 0.11 eV.", "The remaining notes are on the crystal's structure and ground state.", "Its volume ends 8% smaller than in the measured structure from which it began. The calculation leaves out thermal and zero-point expansion."], "on_the_method": {"known_error": "We have no test on crystals of molecules or on bands as narrow as its electrons' and holes', whose masses depend strongly on the functional, and whose real carriers often hop as small polarons."}}, "run_times": {"this_property": ["r²SCAN+rVV10 single point with band energies, 4 runs (56 atoms, 24 k-points): from 19 s (bands at 195 k-points) to 58 s (bands at 320 k-points) on 16 vCPUs, summing to 2.2 min.", "BoltzTraP2, band interpolation and Boltzmann transport (56 atoms, 4 bands, 226 irreducible k-points): 2 s on 4 vCPUs (Intel Xeon).", "Together these used 36 vCPU-minutes."]}}